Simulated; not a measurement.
{"formula": "Ba3Sr3InGa2", "space_group": "P-62m", "property": "magnetic moments under pressure", "method": {"name": "r²SCAN, from cells of slightly less and more volume with the shape and atoms relaxed, at 0 K", "program": "dft", "known_error": "In our tests of r²SCAN on three strongly magnetic metals, the net moment's fall with pressure was within 12% of the measured one in two of them, but three times too small in YFe₂, and in 29 crystals whose d ln m/d ln V was 1 or more, another meta-GGA found no magnetic order in half, and typically differed by a factor of two in the rest."}, "caution": "The crystal's structure or ground state is in some doubt; see the notes after the results.", "structure": {"cell": {"a": 8.652, "c": 5.638}, "sites": [["Ba", "3f", 0.4169, 0, 0], ["Sr", "3g", 0.7373, 0, 0.5], ["In", "1a", 0, 0, 0], ["Ga", "2d", "1/3", "2/3", 0.5]], "relaxed_in": "r²SCAN", "starting_structure": "a calculated one from the Alexandria database"}, "values": {"log_moment_slope_with_log_volume": 0.94, "hydrostatic_bulk_modulus_GPa": 20.7}, "ground_state": {"method": "r²SCAN", "program": "dft", "energy_above_hull_meV_per_atom": 41, "magnetic_order": "antiferromagnetic"}, "notes_on_the_results": {"notes": ["With 2% less and more volume (steps of 0.02 in ln V), and the shape and atoms relaxed, in the same magnetic order, the pressure changes by +0.43 and −0.40 GPa, which is a bulk modulus of 20.7 GPa. Each 1% of volume changes a by 0.33% and c by 0.33%.", "The integral of the spin density's size, which is 0.23 μB per atom, changes by −1.95% when squeezed and by +1.79% when stretched, so d ln m/d ln V is 0.94.", "The remaining notes are on the crystal's structure and ground state.", "Only some starts reach its moments, and DFT often gives such a metal moments that the real one lacks, so this one's may not be real.", "In its magnetic order, a distortion strains the crystal by up to 2.0% and shifts atoms by up to 0.08 Å, which is averaged out in the structure that is given."]}, "run_times": {"this_property": ["r²SCAN relaxation in a fixed cell, 6 runs (18 atoms, 120 k-points, spin-polarised): from 79 s to 4.0 min (both of those: 3 steps) on 16 vCPUs, summing to 14 min."]}}